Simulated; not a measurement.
{"formula": "Tl2HgPaI6", "space_group": "R3", "property": "magnetic ground state among collinear orders", "method": {"name": "r²SCAN+rVV10", "program": "dft", "known_error": "On compounds of Ce, Yb and the actinides in our tests, it told rightly whether a magnet has a net moment or is an antiferromagnet in 29 of 41, and gave moments to 30 of 43 that have no magnetic order. Its competing phases and elements may have used any of our builds. Put on one zero, their energies agreed within 0.13 meV per atom in nine of ten, but about one magnetic run in fifty ended in another state."}, "notes": ["The moments are spins alone, and a site's is that within a sphere whose radius is about 0.4 of its atom's shortest bond.", "The values with spin–orbit coupling rest on a further run, with no atom moved and the spins started along c. All the others leave it out.", "Few compounds of Pa have been made, so a missing competing phase is likelier than usual.", "A partly filled 5f shell has several states in r²SCAN, and a calculation can end in one that is up to 0.1 eV per atom above the lowest, with another gap and another ranking of the magnetic orders.", "The moments on protactinium are the spins alone, without the orbital moment, which opposes the spin and is usually as large or larger. The real moments on protactinium, and their order, may be quite different, or they may vanish.", "r²SCAN puts the filled 5f levels of protactinium too high and the empty ones too low, so the real gap may be much wider than r²SCAN's, as it was by 1.5 to 2 eV in our tests of three dioxides.", "With spin–orbit coupling a gap in r²SCAN+rVV10 is usually too narrow, so it needn't be nearer the real one than the gap without."], "caution": "Some of these results are doubtful; see the notes after them.", "values": {"magnetic_order": "ferromagnetic", "kind_of_order_is_decided_in_this_method": false, "net_moment_μB_per_formula_unit": 1.0, "magnetisation_T": 0.025, "site_moments_μB": {"Pa": 1.03}, "with_spin_orbit": {"sizes_of_spin_moments_μB": {"Pa": 0.95}, "net_spin_moment_μB_per_formula_unit": 0.94}, "without_it_on_the_same_k_points": {"sizes_of_spin_moments_μB": {"Pa": 1.03}, "net_spin_moment_μB_per_formula_unit": 1.0}, "list_of_orders": [{"order": "parallel spins", "energy_meV_per_magnetic_atom": 0}, {"order": "spins opposed in 2/3 of the Pa–Pa pairs at 8.19 Å and 1/3 at 9.41 Å", "energy_meV_per_magnetic_atom": 0.1}, {"order": "spins opposed in 2/3 of the Pa–Pa pairs at 8.19 Å and 2/3 at 9.41 Å", "energy_meV_per_magnetic_atom": 0.2}, {"order": "spins opposed in none of the Pa–Pa pairs at 8.19 Å and all at 9.41 Å", "energy_meV_per_magnetic_atom": 0.2}]}, "structure": {"cell": {"a": 8.192, "c": 24.413}, "sites": [["Tl", "3a", 0, 0, 0], ["Tl", "3a", 0, 0, 0.4734], ["Hg", "3a", 0, 0, 0.1415], ["Pa", "3a", 0, 0, 0.6429], ["I", "9b", 0.0093, 0.6263, 0.2385], ["I", "9b", 0.0655, 0.3449, 0.3823]], "relaxed_in": "r²SCAN+rVV10", "starting_structure": "a calculated one from the Alexandria database"}, "ground_state": {"method": "r²SCAN+rVV10", "program": "dft", "energy_above_hull_meV_per_atom": 97}, "notes_on_the_results": {"notes": ["By their coarse meshes of k-points, the list's energies can be several meV off.", "The crystal's relaxation moved far from the starting structure.", "The magnetic order is undecided, since the lowest states are too close to rank with confidence. One of them has opposed spins and no net moment, and the values are for another. The spins lie 8.2 Å or more apart and hardly couple, so they would be paramagnetic at all but the lowest temperatures.", "This is the lowest state found from five collinear starts. The list's distances and energies, per Pa, are from rougher runs with fewer k-points, on the structure relaxed from parallel spins. With the full k-points, and relaxed only where that promised a gain, the best other state lies within 0.1 meV per Pa of it. The list leaves out the state without moments, which lies at +612."]}}